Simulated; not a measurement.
{"formula": "As2Te2Se", "space_group": "R-3m", "property": "Bader charges", "method": {"name": "r²SCAN+rVV10, with Bader's analysis of the density", "program": "our DFT code", "known_error": "In our tests on over 100 crystals, our DFT code's and VASP's mean charges of an element differed by 0.01 e in the median, and by about 0.3 e at most, in perchlorates, where our DFT code's match a calculation with all the electrons."}, "notes": ["A Bader charge is not an oxidation state: in a salt it's usually smaller, and in an alloy it also counts how the atoms share the space.", "Our own script averages the atoms' charges, and gives any maximum of the density on a bond between two like atoms of a non-metal or metalloid to those atoms.", "The values leave out spin–orbit coupling.", "The remaining notes are on the crystal's structure and ground state.", "Without spin–orbit coupling, a narrow gap in r²SCAN+rVV10 of a compound of Sb, Te, Hg or Tl can be too wide as well as too narrow.", "With spin–orbit coupling a gap in r²SCAN+rVV10 is usually too narrow, so it needn't be nearer the real one than the gap without."], "structure": {"cell": {"a": 3.954, "c": 29.546}, "sites": [["As", "6c", 0, 0, 0.3898], ["Te", "6c", 0, 0, 0.2221], ["Se", "3a", 0, 0, 0]], "relaxed_in": "r²SCAN+rVV10", "starting_structure": "a calculated one, made by putting other elements into a structure from the Materials Project or the Crystallography Open Database and relaxing it with the learned potential PET-OMat"}, "values": {"mean_charges_e": {"As": 0.34, "Te": -0.1, "Se": -0.49}, "mean_basin_volumes_Å3": {"As": 19.3, "Te": 35.1, "Se": 24.4}}, "ground_state": {"method": "r²SCAN+rVV10", "program": "our DFT code", "energy_above_hull_meV_per_atom": 1, "magnetic_order": "none"}, "run_times": {"this_property": ["Our DFT code, r²SCAN+rVV10 single point with Bader charges (5 atoms, 392 k-points): 7 s on 4 vCPUs (AMD EPYC)."]}}